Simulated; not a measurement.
{"formula": "Ba3Zn2Sn2", "space_group": "C2/m", "property": "optical response and colour of a metal", "method": {"name": "r²SCAN", "program": "dft", "known_error": "In our tests on 21 metals, its reflectance near 633 nm missed the measured one by 4 percentage points in the median, but by 19 to 28 in copper, TiN and AuAl₂, and in an earlier test by 38 in VN."}, "notes": ["The spectrum is that of independent particles, without local fields or spin–orbit coupling. The free electrons' damping isn't calculated, but taken as 0.1 eV. The transitions between bands are smeared by 0.1 eV, and their lifetimes, which would smooth peaks and dips, are left out.", "A reflectance is a flat surface's at normal incidence, and the colour is that of its mirror reflection in daylight. They and ε are means over polarisations. The film is free-standing and has that mean ε, and the sunlight is AM1.5G. The sphere is far smaller than the wavelength, and a value for a range is a mean over photon energy. The dip is the lowest clear local minimum from 390 to 750 nm, and its place is only rough.", "The lowest plasmon is taken as the first energy at which ε₁ rises through zero with an ε₂ under 2, or under 5 if that zero is sharp. The strongest peak of energy loss can lie far higher. Over 8 eV ε₁ often grazes zero, so the plasmon can be many eV wide, and another zero could have counted. Its energy hasn't been tested against measurement."], "structure": {"cell": {"a": 12.63, "b": 5.093, "c": 8.254, "beta": 112.2}, "sites": [["Ba", "2a", 0, 0, 0], ["Ba", "4i", 0.1758, 0, 0.6372], ["Zn", "4i", 0.3007, 0, 0.0694], ["Sn", "4i", 0.4786, 0, 0.6679]], "relaxed_in": "r²SCAN", "starting_structure": "a calculated one from the Alexandria database"}, "values": {"unscreened_plasma_energy_of_free_electrons_eV": 1.99, "least_unscreened_plasma_energy_over_polarisations_eV": 1.57, "polarisation_of_plasmon_and_onset": "in the direction in which the crystal conducts best", "lowest_plasmon_eV": 9.8, "interband_onset_eV": null, "reflectance_percent": {"450 nm": 40, "550 nm": 46, "633 nm": 43, "650 nm": 43}, "permittivity_at_633_nm": {"ε1": 4.5, "ε2": 14}, "dip_in_reflectance": {"wavelength_nm": 450, "reflectance_percent": 40}, "interband_ε2": {"0.5 eV": 19, "0.75 eV": 15, "1 eV": 16, "1.25 eV": 16, "1.5 eV": 15, "2 eV": 14, "3 eV": 11, "5 eV": 5.7}, "colour_CIELAB": {"L*": 73, "a*": -3, "b*": 5, "C*": 6}, "sunlight_absorbed_by_an_opaque_piece_percent": 55, "daylight_through_a_10_nm_film_percent": 33, "width_of_hyperbolic_range_eV": 0.0, "absorption_of_a_small_sphere_in_water_um2_per_um3": {"400 to 700 nm": 19, "700 to 1350 nm": 6.7}, "mean_interband_ε2_from_800_to_2500_nm": 16}, "ground_state": {"method": "r²SCAN", "program": "dft", "energy_above_hull_meV_per_atom": 90, "magnetic_order": "none"}, "notes_on_the_results": {"notes": ["The free electrons' plasma energy is 1.99 eV (2.3 along b, 2.0 nearly perpendicular to the ab plane and 1.6 at 6° from a). The plasmon is given for light polarised in the direction in which the crystal conducts best. That polarisation's ε₁ first rises through zero at 0.83 eV, but with an ε₂ of 14 that is too damped to count as a plasmon. The lowest zero that is sharp, or has little loss, is the plasmon at 9.80 eV.", "For light polarised in the direction in which the crystal conducts best, the ε₂ of the transitions between bands is already over 1 at 0.3 eV, the lowest energy that is looked at, so no onset is given. A clear window, in which it stays under 1 just above the plasmon, is looked for only where the plasmon lies under 5 eV.", "At 633 nm, by axis, ε is 1.3 + 18i at 36° from c, 4.4 + 9.2i along b and 7.9 + 16i at 13° from a. Depending on the polarisation, the reflectance runs from 35 to 51%, a contrast of 16 points.", "The absorption of a small sphere of it in water has no strong, clear peak between 0.5 and 5 eV, but rises to 87 μm² per μm³ by 5 eV. The sphere's plasmon needs ε₁ near −3.5 and a small ε₂.", "From 3.01 eV to 4.07 eV, ε₁ is negative for one polarisation and positive for another, and that is the widest of several such stretches. But to count as hyperbolic it has to be larger in size than ε₂ in both, and no such range is 0.05 eV wide. Within that stretch it comes nearest at 3.64 eV, where ε is −3.6 + 6.3i at 46° from a and 2.1 + 8.0i at 24° from c."]}, "run_times": {"this_property": ["r²SCAN single point with independent-particle optics (7 atoms, 288 k-points, 123 bands, k·p interpolation between the k-points): 1.9 min on 4 vCPUs (AMD EPYC)."]}}